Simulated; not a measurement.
{"formula": "Ba2Ta7.5Nb7.5O32", "space_group": "R-3", "property": "random alloy", "of": {"alloy": "Ba2(Ta1-xNbx)15O32", "x": 0.5}, "method": {"name": "r²SCAN on a special quasirandom cell of 98 atoms, at 0 K and without the entropy of mixing", "program": "The DFT code, and icet 4.0 for the arrangement", "known_error": "We have no test on such alloys, and in our tests on eight alloys of two metals, the mixing energy missed the measured or fitted one by 17 meV per atom on average, and by 48 in Cu–Au."}, "notes": ["In our tests on metals, r²SCAN made strong magnets' moments 14% too large on average, and gave moments to many that have no magnetic order, which can also shift a mixing energy.", "Without a U, r²SCAN's gap in a compound with moments on an open d shell can be several times too narrow, or missing.", "The distances are means over each shared site's 5 or 6 nearest atoms.", "Ta is spread evenly over 4 kinds of site, though real atoms may prefer one.", "The formation energy is relative to bcc Ba, bcc Nb, bcc Ta and O₂ molecules."], "structure": {"cell": {"a": 7.797, "c": 35.72}, "sites": [["Ba", "6c", 0, 0, 0.3608], [{"Ta": 0.5, "Nb": 0.5}, "3a", 0, 0, 0], [{"Ta": 0.5, "Nb": 0.5}, "6c", 0, 0, 0.1387], [{"Ta": 0.5, "Nb": 0.5}, "18f", 0.0225, 0.2161, 0.5326], [{"Ta": 0.5, "Nb": 0.5}, "18f", 0.0692, 0.4752, 0.4007], ["O", "6c", 0, 0, 0.2379], ["O", "18f", 0.012, 0.2168, 0.032], ["O", "18f", 0.0295, 0.2331, 0.4318], ["O", "18f", 0.0589, 0.235, 0.2929], ["O", "18f", 0.0622, 0.2365, 0.8957], ["O", "18f", 0.0721, 0.2389, 0.1668]], "relaxed_in": "r²SCAN", "starting_structure": "one between the relaxed Ba2Ta15O32 and Ba2Nb15O32, both begun in the structure of Ba2Ta15O32, which is a measured one from the Crystallography Open Database"}, "values": {"mixing_energy_meV_per_atom": -5.0, "interaction_parameter_eV_per_shared_site": -0.065, "formation_energy_eV_per_atom": -2.957, "net_spin_moment_μB_per_atom": 0.02, "mean_sizes_of_spin_moments_in_atomic_spheres_μB": {"Nb": 0.05}, "density_g_per_cm3": 7.52, "volume_Å3_per_atom": 12.79, "volume_above_vegards_law_percent": 0.2, "mean_nearest_neighbour_distances_Å": {"Ta–O": 2.03, "Nb–O": 2.05}}, "ground_state": {"method": "r²SCAN", "program": "dft", "energy_above_hull_meV_per_atom": 17}, "notes_on_the_results": {"notes": ["Among measured and predicted phases the hull is of BaNb8O14 (Pbam), Ta2O5 (C2/c), BaTa2O6 (Pbam) and TaNb3O6 (R-3), and lies 22 meV per atom below the end members in this structure, from which the mixing energy is taken.", "The mixing energy takes the end members on the cell's own k-points, and would be −5.0 meV per atom with them on their usual meshes. In our tests on small cells of metals, the k-points left errors of up to 4 meV per atom in the mixing energy.", "The cell's spins were started in the ferromagnetic order that was found for Ba2Nb15O32. No other start was tried, so a lower state may exist, and a real alloy's spins may be disordered. The mixing energy is taken from each end member's own lowest state, which for Ba2Ta15O32 has no moments.", "The structure is the supercell's average, in Ba2Ta15O32's symmetry, and the atoms lie up to 0.08 Å from its sites. A learned potential took the relaxation's first steps, and DFT finished it."]}, "run_times": {"this_property": ["The learned potential PET-MAD, first guess at the structure, which DFT may not use, 2 runs (49 atoms): 11 to 14 s each on 4 vCPUs (AMD EPYC).", "r²SCAN single point, 16 runs: from 10 s (49 atoms, 32 k-points, light settings) to 55 s (49 atoms, 196 k-points, spin-polarised) on 16 vCPUs (AMD EPYC), summing to 6.0 min.", "r²SCAN relaxation (49 atoms, 81 k-points, 8 steps): 34 s on 16 vCPUs (AMD EPYC).", "r²SCAN single point with band energies (49 atoms, 81 k-points, bands at 68 k-points): 45 s on 16 vCPUs (AMD EPYC).", "r²SCAN single point with density of states (49 atoms, 32 k-points, 256-point k-mesh for the density of states): 24 s on 16 vCPUs (AMD EPYC).", "r²SCAN+SOC single point with density of states (49 atoms, 32 k-points, 256-point k-mesh for the density of states): 93 s on 16 vCPUs (AMD EPYC).", "r²SCAN single point, 25 runs: from 8 s (49 atoms, 32 k-points, spin-polarised, light settings) to 6.5 min (98 atoms, 84 k-points, spin-polarised) on 16 vCPUs, summing to 18 min.", "r²SCAN relaxation, 3 runs: from 37 s (49 atoms, 81 k-points, 8 steps) to 37 min (98 atoms, 50 k-points, spin-polarised, 8 steps) on 16 vCPUs (Intel Xeon), summing to 40 min.", "r²SCAN single point with band energies, 2 runs (49 atoms, 196 k-points, spin-polarised): 59 s (bands at 49 k-points) and 2.3 min (bands at 68 k-points) on 16 vCPUs.", "The learned potential PET-OMat, relaxations of the shaken end members, with the choice of their supercell (98 atoms): 63 s on 4 vCPUs (AMD EPYC).", "icet and the learned potential PET-OMat, search for a special quasirandom structure, and its relaxation to start DFT from (98 atoms): 57 s on 4 vCPUs (AMD EPYC).", "r²SCAN relaxation, unconverged (98 atoms, 50 k-points, spin-polarised, 6 steps): 12 min on 16 vCPUs (AMD EPYC).", "Together these used 22 vCPU-hours.", "Of these, the runs added for a random alloy's supercell (methods run: a learned potential, r²SCAN) used 22 vCPU-hours.", "A calculation may also rest on runs that weren't added for it.", "Its runs, timed or not, include those on its pure end members."]}}